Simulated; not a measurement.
{"formula": "KCuUSe3", "space_group": "Cmcm", "property": "band gap", "method": {"name": "HSE06, without phonons or spin–orbit coupling", "program": "dft", "known_error": "We have no test on such magnets, and in our tests on four magnetic dioxides of actinides HSE06 missed the measured gap by 0.3 eV on average."}, "notes": ["The least direct gap is taken within one spin.", "HSE06's band edges were sought on its k-mesh, at points where the ground state's bands lie at or near their edges, and where its own levels pointed to a narrower gap. So a place that symmetry doesn't fix is usually taken from those bands, and is only rough.", "HSE06 with spin–orbit coupling isn't set up here for magnets.", "Spin–orbit coupling, which is left out, splits a partly filled f shell, and may change this gap markedly.", "Coordinates of k are in the reciprocal axes of the conventional cell.", "The remaining notes are on the crystal's structure and ground state.", "A partly filled 5f shell has several states in r²SCAN, and a calculation can end in one that is up to 0.1 eV per atom above the lowest, with another gap and another ranking of the magnetic orders.", "The ground state's moments on uranium are the spins alone, without the orbital moments that spin–orbit coupling brings. The real moments on uranium, and their order, may be quite different, or they may vanish.", "r²SCAN puts the filled 5f levels of uranium too high and the empty ones too low, so the real gap may be much wider than r²SCAN's.", "r²SCAN+rVV10 can choose the wrong magnetic order, or give one to a crystal that really has none."], "caution": "The crystal's structure or ground state is in some doubt; see the notes after the results.", "structure": {"cell": {"a": 4.09, "b": 14.267, "c": 10.7}, "sites": [["K", "4c", 0, 0.2547, 0.25], ["Cu", "4c", 0, 0.534, 0.25], ["U", "4a", 0, 0, 0], ["Se", "4c", 0, 0.9345, 0.25], ["Se", "8f", 0, 0.3694, 0.5645]], "relaxed_in": "r²SCAN+rVV10", "starting_structure": "a calculated one from the Materials Project"}, "values": {"band_gap_eV": 2.07, "gap_type": "indirect", "valence_top_at": "Γ", "conduction_bottom_at": "near k = (0.41, 1, 0)", "least_direct_gap_eV": 2.2, "least_direct_gap_at": "near k = (0.41, 1, 0)", "band_gap_with_spin_orbit_eV": null}, "ground_state": {"method": "r²SCAN+rVV10", "program": "dft", "energy_above_hull_meV_per_atom": 0, "band_gap_eV": 0.41, "magnetic_order": "ferromagnetic", "kind_of_order_is_decided_in_this_method": false}, "notes_on_the_results": {"notes": ["Both edges belong to the majority spin.", "The remaining notes are on the crystal's structure and ground state.", "The magnetic order is undecided, since the lowest states are too close to rank with confidence."]}, "run_times": {"this_property": ["HSE06 single point with band energies, 2 runs (12 atoms, 24 k-points, bands at 4 k-points, spin-polarised): 7.4 to 14 min each on 16 vCPUs (AMD EPYC).", "PBEsol+U single point, with its SCF unconverged (12 atoms, 10 k-points, spin-polarised): 79 s on 4 vCPUs (AMD EPYC).", "PBEsol+U single point, 2 runs (12 atoms, 10 k-points, spin-polarised): 16 s to 3.2 min each on 4 vCPUs (AMD EPYC).", "PBEsol+U search for the lowest filling of the orbitals (12 atoms, 10 k-points, spin-polarised, light settings): 6.2 min on 4 vCPUs (AMD EPYC).", "Together these used 6.3 vCPU-hours."]}}